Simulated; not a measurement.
{"material": "Fm-3m ThN(111) on P6₃/mmc C(0001)", "family": "joints between two conductors", "design": {"substrate": "C P6_3/mmc", "film": "ThN", "fit": 1}, "method": "One abrupt interface between two stoichiometric slabs in vacuum, at 0 K, with the film strained to the substrate. Indices are on the axes of each space group's standard setting. Each crystal was relaxed beforehand in r²SCAN+rVV10 in VASP. The learned potential PET-MAD ranked its faces and endings, and with D3 chose the arrangement, and but for magnetic metals and some other magnets set the film's thinning and inner displacements and each slab's far face, which DFT holds as they are. r²SCAN+rVV10 in our DFT code (PAW, 480 eV, dipole correction) relaxed up to 6 Å on each side of the interface, and the same atoms of each slab alone, for up to three pairs of endings. The values are those of the pair with the highest work of separation less the cost of its two cuts, which is the potential's less what the bare slabs gain in DFT.", "check_against_measurements": {"summary": "The works were compared with published values for 30 pairs. The 6 pairs of solid elements, whose values rest on estimated surface energies, were 0.27 J/m² off (root mean square), but the 24 of a metal on a carbide, nitride or boride, mostly measured as liquid drops and then raised by 28% (the median by which the solid metals' calculated surface energies exceed their liquids' measured surface tensions), were 1.3 J/m² too high on average, and their differences hardly beat predicting none (1.15 against 1.26 J/m²). The work functions of 41 faces, nearly all of elements, were 0.31 eV off, and 0.11 eV too low on average. Works between other compounds, and the distance, are unchecked. About a fifth of the library was added after this comparison: most of its magnets, ordered alloys and semimetals, every crystal of over 24 atoms, and those with Pr, Nd or a noble gas.", "properties": {"work of separation": {"bar": "missed, with an error in a change of 1.18 J/m², against a bar of 0.45 and 1.44 for predicting no change", "least_change_taken_as_resolved": "1.45 J/m²"}, "contact potential": {"bar": "missed, with an error in a change of 0.41 eV, against a bar of 0.30 and 0.82 for predicting no change", "least_change_taken_as_resolved": "0.45 eV"}}}, "warnings": ["Nothing tests how far the two crystals would react in time, or whether this interface could be grown. Other faces, endings or oxygen contents can give very different values."], "caution": "Some of these results are doubtful; see the notes after them.", "substrate": {"formula": "C", "space_group": "P6_3/mmc", "lattice_lengths_A": [2.456, 2.456, 6.64], "face": "(0001)", "cells_in_the_ending": 1, "outer_planes_before_relaxing": "C₂, C₂ at 3.3 Å", "bare_work_function_eV": 4.29}, "film": {"formula": "ThN", "space_group": "Fm-3m", "lattice_lengths_A": [5.16, 5.16, 5.16], "face": "(111)", "cells_in_the_ending": 1, "outer_planes_before_relaxing": "Th, N at 1.5 Å, Th at 3.0 Å", "on_the_relaxed_bare_face": "each element's outermost atom lies at a depth of 0.0 Å for Th and 1.4 Å for N", "note": "The lattice lengths are the unstrained crystal's, and the bare levels the strained film's.", "bare_work_function_eV": 3.71}, "fit": "4 cells of ThN(111) on 9 of C(0001), with [1-10] along [11-20], in 47.0 Å² and 104 atoms; the film is strained by +1.0% and +1.0% in the plane and −0.9% along its normal", "values": {"work_of_separation_J_per_m2": 1.73, "shortest_distance_across_A": 2.65, "contact_potential_eV": -0.58}, "standard_errors": {"contact_potential_eV": 0.14}, "definitions": {"work_of_separation_J_per_m2": "The energy to part the interface into two relaxed slabs, with the film still strained.", "shortest_distance_across_A": "The shortest distance between an atom of the substrate and one of the film.", "contact_potential_eV": "The film's work function less the substrate's, on the bare faces that join.", "standard_errors": "Rough allowances for tied endings, a field in a slab, charge in r²SCAN's bands or a semimetal's gap on the k-mesh. They aren't statistical, and leave out the method's own error."}, "search": ["the learned potential PET-MAD, with D3's dispersion, relaxed 32 placings of 2 pairs of endings, and has a work of separation of 1.20 J/m² for this one", "C ends, before relaxing and in one cell of its face, in C₂, C₂ at 3.3 Å", "ThN ends, before relaxing and in one cell of its face, in Th, N at 1.5 Å, Th at 3.0 Å"], "other_endings": ["in the same DFT with ThN ending in N, Th at 1.5 Å, N at 3.0 Å, which ranks 1.23 J/m² behind: contact potential +0.02 eV and work of separation 0.42 J/m², with a bare work function of 4.31 eV for ThN and N–C nearest across (its joined cell's furthest atom, of N, moved 0.56 Å)"], "bonding": "shortest distance across 2.65 Å (Th–C, the film's atom first); contacts within 1.17 times their covalent radii and 0.7 Å of both atoms' shortest: Th–C 51.0 per nm² at 2.65–3.11 Å", "structure": {"cell_A": [[7.368, 0.0, 0.0], [-3.684, 6.381, 0.0], [0.0, 0.0, 35.84]], "symbols": "C C C C C C C C C C C C C C C C C C C C C C C C C C C C C C C C C C C C C C C C C C C C C C C C C C C C C C C C C C C C C C C C C C C C C C C C N Th N Th N Th N Th N Th N Th N Th N Th N Th N Th N Th N Th N Th N Th N Th N Th", "substrate_atoms": 72, "positions_from_the_learned_potential_A": [[3.66, 6.38, 6.71], [-0.02, 1.41, 6.71], [3.68, 6.38, 10.21], [1.22, 0.71, 10.21], [0.02, 0.01, 13.69], [0.02, 1.43, 13.69], [0.02, 0.01, 16.95], [1.24, 0.71, 16.94], [6.12, 2.12, 6.71], [-1.25, 3.54, 6.71], [6.13, 2.12, 10.21], [-0.01, 2.83, 10.21], [-1.21, 2.14, 13.69], [-1.21, 3.56, 13.69], [-1.2, 2.12, 16.94], [0.02, 2.83, 16.93], [4.89, 4.25, 6.71], [-2.48, 5.67, 6.71], [4.91, 4.25, 10.21], [-1.23, 4.96, 10.21], [-2.44, 4.27, 13.69], [-2.44, 5.68, 13.69], [-2.43, 4.26, 16.96], [-1.21, 4.96, 16.97], [-1.25, 6.38, 6.71], [2.44, 1.41, 6.71], [-1.23, 6.38, 10.21], [3.68, 0.71, 10.21], [2.47, 0.01, 13.69], [2.47, 1.43, 13.69], [-1.21, 6.38, 17.09], [3.71, 0.71, 16.97], [1.21, 2.12, 6.71], [1.21, 3.54, 6.71], [1.22, 2.12, 10.21], [2.45, 2.83, 10.21], [1.24, 2.14, 13.69], [1.25, 3.56, 13.69], [1.24, 2.12, 16.95], [2.48, 2.84, 17.07], [-0.02, 4.25, 6.71], [-0.02, 5.67, 6.71], [-0.01, 4.25, 10.21], [1.22, 4.96, 10.21], [0.02, 4.27, 13.7], [0.02, 5.68, 13.7], [0.02, 4.25, 17.08], [1.25, 4.96, 16.97], [1.21, 6.38, 6.71], [4.89, 1.41, 6.71], [1.22, 6.38, 10.21], [6.13, 0.71, 10.21], [4.93, 0.01, 13.69], [4.93, 1.43, 13.69], [4.94, 0.0, 17.08], [6.17, 0.71, 16.93], [3.66, 2.12, 6.71], [3.66, 3.54, 6.71], [3.68, 2.12, 10.21], [4.91, 2.83, 10.21], [3.7, 2.14, 13.69], [3.7, 3.56, 13.69], [3.71, 2.12, 16.96], [4.93, 2.84, 17.07], [2.44, 4.25, 6.71], [2.44, 5.67, 6.71], [2.45, 4.25, 10.21], [3.68, 4.96, 10.21], [2.47, 4.27, 13.69], [2.47, 5.68, 13.69], [2.48, 4.26, 16.95], [3.71, 4.96, 17.08], [0.0, 5.67, 29.13], [3.69, 1.42, 28.4], [5.54, 0.35, 26.53], [0.01, 5.67, 25.3], [3.7, 1.42, 23.87], [5.54, 0.35, 22.37], [0.01, 5.67, 20.89], [3.7, 1.42, 19.56], [3.69, 5.67, 29.13], [0.01, 1.42, 28.4], [1.85, 0.35, 26.53], [3.69, 5.67, 25.3], [0.01, 1.42, 23.87], [1.85, 0.35, 22.37], [3.7, 5.7, 20.86], [0.01, 1.41, 19.43], [1.85, 2.48, 29.13], [1.85, 4.61, 28.4], [3.69, 3.54, 26.53], [1.85, 2.48, 25.3], [1.86, 4.6, 23.87], [3.69, 3.54, 22.38], [1.82, 2.46, 20.86], [1.86, 4.6, 19.56], [5.53, 2.48, 29.13], [-1.83, 4.61, 28.4], [0.01, 3.54, 26.53], [5.53, 2.48, 25.3], [-1.83, 4.6, 23.87], [0.01, 3.53, 22.37], [5.57, 2.46, 20.86], [-1.83, 4.6, 19.56]], "relaxed_positions_A": [[3.66, 6.38, 6.71], [-0.02, 1.41, 6.71], [3.68, 6.38, 10.21], [1.22, 0.71, 10.21], [0.02, 0.01, 13.61], [0.02, 1.43, 13.61], [0.02, 0.01, 16.91], [1.24, 0.71, 16.9], [6.12, 2.12, 6.71], [-1.25, 3.54, 6.71], [6.13, 2.12, 10.21], [-0.01, 2.83, 10.21], [-1.21, 2.13, 13.61], [-1.21, 3.55, 13.61], [-1.2, 2.12, 16.91], [0.02, 2.83, 16.9], [4.89, 4.25, 6.71], [-2.48, 5.67, 6.71], [4.91, 4.25, 10.21], [-1.23, 4.96, 10.21], [-2.44, 4.26, 13.61], [-2.44, 5.68, 13.61], [-2.44, 4.26, 16.91], [-1.21, 4.96, 16.92], [-1.25, 6.38, 6.71], [2.44, 1.41, 6.71], [-1.23, 6.38, 10.21], [3.68, 0.71, 10.21], [2.47, 0.01, 13.62], [2.47, 1.43, 13.61], [-1.21, 6.38, 17.01], [3.7, 0.71, 16.92], [1.21, 2.12, 6.71], [1.21, 3.54, 6.71], [1.22, 2.12, 10.21], [2.45, 2.83, 10.21], [1.24, 2.13, 13.61], [1.24, 3.55, 13.61], [1.23, 2.12, 16.91], [2.47, 2.84, 17.01], [-0.02, 4.25, 6.71], [-0.02, 5.67, 6.71], [-0.01, 4.25, 10.21], [1.22, 4.96, 10.21], [0.02, 4.26, 13.62], [0.02, 5.68, 13.62], [0.02, 4.25, 17.01], [1.25, 4.96, 16.92], [1.21, 6.38, 6.71], [4.89, 1.41, 6.71], [1.22, 6.38, 10.21], [6.13, 0.71, 10.21], [4.93, 0.01, 13.62], [4.93, 1.43, 13.61], [4.93, 0.0, 17.01], [6.16, 0.71, 16.9], [3.66, 2.12, 6.71], [3.66, 3.54, 6.71], [3.68, 2.12, 10.21], [4.91, 2.83, 10.21], [3.7, 2.13, 13.61], [3.7, 3.55, 13.61], [3.7, 2.12, 16.91], [4.93, 2.84, 17.01], [2.44, 4.25, 6.71], [2.44, 5.67, 6.71], [2.45, 4.25, 10.21], [3.68, 4.96, 10.21], [2.47, 4.26, 13.61], [2.47, 5.68, 13.61], [2.47, 4.26, 16.91], [3.7, 4.96, 17.01], [0.01, 5.67, 29.19], [3.7, 1.41, 28.45], [5.55, 0.35, 26.59], [0.02, 5.67, 25.36], [3.71, 1.39, 23.92], [5.56, 0.36, 22.39], [0.02, 5.67, 20.96], [3.7, 1.4, 19.48], [3.7, 5.67, 29.19], [0.02, 1.41, 28.45], [1.86, 0.35, 26.59], [3.7, 5.67, 25.36], [0.02, 1.41, 23.92], [1.85, 0.35, 22.39], [3.7, 5.69, 20.87], [0.02, 1.41, 19.37], [1.86, 2.48, 29.19], [1.86, 4.61, 28.45], [3.7, 3.54, 26.59], [1.86, 2.48, 25.36], [1.84, 4.61, 23.93], [3.7, 3.54, 22.39], [1.84, 2.47, 20.87], [1.85, 4.61, 19.48], [5.54, 2.48, 29.19], [-1.82, 4.61, 28.45], [0.02, 3.54, 26.59], [5.54, 2.48, 25.36], [-1.81, 4.61, 23.92], [0.02, 3.53, 22.39], [5.56, 2.47, 20.87], [-1.82, 4.61, 19.48]], "largest_force_eV_per_A": 0.042}, "notes_on_the_results": {"warnings": ["C has few states at its Fermi level, which its faces, strain or doping can therefore move, and it's calculated without spin–orbit coupling. On this k-mesh its slab shows a gap of 0.28 eV, within which that level is unsure, and the standard errors allow half of it."]}, "run_times": ["structure search with the learned potential PET-MAD and D3 (104 atoms): 230 s on 16 vCPUs (Intel Xeon).", "r²SCAN+rVV10 relaxation of a slab in our DFT code, 6 runs (32 to 104 atoms): 70 to 1,475 s each on 16 vCPUs (Intel Xeon).", "r²SCAN+rVV10 single point of a slab in our DFT code, 2 runs (104 atoms): 303 to 431 s each on 60 vCPUs (AMD EPYC, Intel Xeon).", "r²SCAN+rVV10 single point of a slab in our DFT code, 3 runs (32 to 72 atoms): 71 to 212 s each on 16 vCPUs (Intel Xeon)."]}